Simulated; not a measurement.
{"formula": "Ca(HF2)2", "space_group": "Fddd", "property": "dielectric response", "method": {"name": "r²SCAN perturbation theory, at 0 K", "program": "dft"}, "notes": ["Any group that turns in the real crystal, and would add to the static permittivity, is held here in one orientation.", "The indices and the reflectance, at normal incidence, hold well below the gap and above the vibrations, and the polarisability is by Clausius and Mossotti's relation. A single permittivity is a mean over directions, and the single index and the reflectance follow from the mean electronic permittivity. The principal indices are listed lowest first, and the birefringence is their spread.", "Tensors have x along a and y in the plane of a and b, and a Born tensor is that of the atom at its site's listed position, with a row for each direction of the field.", "The listed frequencies are harmonic, at Γ and transverse, with each degenerate set given once. Stability away from Γ wasn't calculated.", "The remaining notes are on the crystal's structure and ground state.", "The gap of a halide in r²SCAN is typically 25 to 35% too narrow, by our tests."], "caution": "Some of these results are doubtful; see the notes after them.", "values": {"static_permittivity": 10.0, "electronic_permittivity": 2.0, "ionic_permittivity": 8.04, "refractive_index": 1.42, "principal_refractive_indices": [1.378, 1.42, 1.448], "birefringence": 0.069, "reflectance_below_the_gap": 0.03, "electronic_polarisability_Å3_per_formula_unit": 4.41, "static_permittivity_tensor": [[15.9, 0, 0], [0, 9.57, 0], [0, 0, 4.71]], "electronic_permittivity_tensor": [[2.1, 0, 0], [0, 2.02, 0], [0, 0, 1.9]], "born_charges_e": [{"site": "Ca", "mean": 2.36, "tensor": [[2.4, 0, 0], [0, 2.39, 0], [0, 0, 2.29]]}, {"site": "H", "mean": 0.99, "tensor": [[1.52, -0.89, 0], [-0.85, 1.05, 0], [0, 0, 0.39]]}, {"site": "F", "mean": -1.08, "tensor": [[-1.36, 0.44, 0.08], [0.43, -1.12, 0.18], [0.08, 0.18, -0.77]]}], "infrared_active_frequencies_cm-1": [63, 140, 163, 185, 191, 247, 279, 284, 651, 1140, 1152, 1174, 1376, 1406], "permittivity_that_each_adds": [0.05, 0.65, 0.67, 0.53, 3.19, 0.66, 0.74, 0.35, 0.0, 0.01, 0.1, 0.06, 0.36, 0.67], "other_optical_frequencies_cm-1": [55, 129, 143, 148, 149, 167, 204, 204, 233, 243, 257, 262, 275, 294, 318, 659, 678, 685, 1153, 1233, 1233, 1238, 1257, 1340, 1485], "highest_polar_longitudinal_frequency_cm-1": 2002}, "structure": {"origin_choice": 2, "cell": {"a": 5.543, "b": 10.102, "c": 10.517}, "sites": [["Ca", "8a", 0.125, 0.125, 0.125], ["H", "16g", 0.125, 0.125, 0.5053], ["F", "32h", 0.0359, 0.3054, 0.9932]], "relaxed_in": "r²SCAN", "starting_structure": "a calculated one from the Materials Project"}, "ground_state": {"method": "r²SCAN", "program": "dft", "energy_above_hull_meV_per_atom": 0, "magnetic_order": "none"}, "notes_on_the_results": {"notes": ["Of the 8.04 that the ions add to the mean permittivity, 3.19 comes from the vibration at 191 cm⁻¹ (kinetic energy 59% F and 41% Ca), 0.74 from that at 279 cm⁻¹ (56% F and 43% Ca) and 0.67 from that at 1406 cm⁻¹ (98% H). The lowest vibration that adds 0.1 or more is at 140 cm⁻¹ (98% F), and adds 0.65. The polar vibrations' mean frequency, weighted by what each adds and taken over inverse squares, is 207 cm⁻¹. That leaves out those under 140 cm⁻¹, which together add only 0.05.", "The lowest optical vibration's kinetic energy is 99% F, and the highest one's 97% H.", "A proton lies in a short hydrogen bond, which harmonic vibrations describe poorly.", "The structure's symmetry forbids piezoelectricity."], "on_the_method": {"known_error": "In our tests against measurements, in r²SCAN, electronic permittivities of main-group and closed-shell compounds were typically 4% too high (65 crystals), and static ones under 20 were 4% off (85, mostly measured at room temperature), but no tested crystal was molecular or hydrogen-bonded."}}, "run_times": {"this_property": ["r²SCAN DFPT Γ-point phonons, permittivity and Born charges with their ground state (14 atoms, 4×4×4 k-mesh, further k-points of its own for the field's response): 12 s on 16 vCPUs (AMD EPYC)."]}}